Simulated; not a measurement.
{"formula": "CoNi3", "space_group": "I4/mmm", "property": "relaxed structure and formation energy", "method": {"name": "r²SCAN", "program": "dft", "known_error": "On magnetic metals in our tests, it missed measured formation enthalpies by 0.08 eV per atom and volumes by 2% on average. Its competing phases and elements may have used one too. Put on one zero, their energies agreed within 0.13 meV per atom in nine of ten, but about one magnetic run in fifty ended in another state."}, "notes": ["A learned potential took the relaxation's first steps, and DFT finished it. No distortion of lower symmetry was looked for, except any that an order of spins or orbitals brings, so the crystal may be unstable against one.", "The hull is built from a list of measured and predicted phases of these elements, in the same method. Most of those were relaxed by a learned potential and then loosely by DFT, which in a few left the potential's cell as it was.", "In our tests the cohesive energies of 22 transition metals missed by 0.4 eV per atom on average, and a compound carries its elements' errors in proportion.", "The states at the Fermi level are averaged over about 0.1 eV.", "A label such as Ni1 counts that element's sites, in the structure's order.", "The formation energy is relative to ferromagnetic fcc Co (lower in r²SCAN than its usual form) and ferromagnetic fcc Ni.", "r²SCAN puts the magnetic metals Cr, Fe and Co too low in energy beside many of their compounds, so one that has been made can seem unstable, most of all where that element is among its competing phases. In our tests, the formation energies of CoSb, Co₂P, Zr₂Co, HfCo₂, FeGe, FeSi and Cr₃Si lay about 0.1 to 0.2 eV per atom above measured ones, but those of Pt's alloys with Cr or Fe (CrPt₃, FePt, FePt₃ and Fe₃Pt) lay about as far below.", "r²SCAN can give a metal moments that are too large, or that the real one lacks, and can choose the wrong order."], "structure": {"cell": {"a": 3.467, "c": 7.019}, "sites": [["Co", "2a", 0, 0, 0], ["Ni", "2b", 0, 0, 0.5], ["Ni", "4d", 0, 0.5, 0.25]], "relaxed_in": "r²SCAN", "before_relaxation": {"source": "a calculated one from the Alexandria database", "space_group": "I4/mmm", "cell": {"a": 3.509, "c": 7.063}, "sites": [["Co", "2a", 0, 0, 0], ["Ni", "2b", 0, 0, 0.5], ["Ni", "4d", 0, 0.5, 0.25]]}}, "values": {"formation_energy_eV_per_atom": 0.012, "energy_above_hull_meV_per_atom": 25, "cohesive_energy_eV_per_atom": 4.66, "band_gap_eV": 0.0, "states_at_fermi_level_per_eV_per_atom": 1.17, "unenhanced_sommerfeld_coefficient_mJ_per_K2_per_mol_of_atoms": 2.75, "density_g_per_cm3": 9.25, "volume_Å3_per_atom": 10.55, "magnetic_order": "ferromagnetic", "kind_of_order_is_decided_in_this_method": true, "net_moment_μB_per_formula_unit": 3.97, "dimensions_of_bonding": 3, "is_polar": false, "nearest_neighbours_Å": {"Co–Ni": 2.45, "Ni–Ni": 2.45}, "neighbours": {"Co": "12 Ni (4 at 2.45 and 8 at 2.47 Å) [cuboctahedron]", "Ni1": "4 Co at 2.45 Å and 8 Ni at 2.47 Å [cuboctahedron]", "Ni2": "8 Ni (4 at 2.45 and 4 at 2.47 Å) and 4 Co at 2.47 Å [cuboctahedron]"}, "shortest_distances_of_other_pairs_Å": {"Co–Co": 3.47}, "lowest_mixture_of_other_formulas": [{"formula": "CoNi8", "space_group": "I4/mmm", "share_of_atoms": 0.643, "formation_energy_eV_per_atom": -0.007, "structure_is_from": "Alexandria"}, {"formula": "CoNi", "space_group": "Pmma", "share_of_atoms": 0.357, "formation_energy_eV_per_atom": -0.024, "structure_is_from": "our own calculations"}], "energy_above_that_mixture_meV_per_atom": 25}, "measured": ["Measured on Co0.25Ni0.75 (alloy, Fm-3m): saturation moment per atom 0.89 μB.", "Measured on CoNi3 (alloy, Fm-3m): saturation moment per atom 0.9625 μB (magnetic induction)."], "notes_on_the_results": {"notes": ["Another structure of this formula, one built by analogy with a form of CoPt₃, in space group R-3m, lies 9 meV per atom below the crystal. That structure has a formation energy of 0.003 eV per atom and 10.5 Å³ per atom, and is listed with 4 atoms in its primitive cell. On its own mesh of k-points, that structure's gap is zero in r²SCAN.", "The relaxed crystal is itself among the listed phases, one built by analogy with a form of FeNi₃."]}, "run_times": {"relaxation_and_ground_state": ["The learned potential PET-OMat, first guess at the structure, which DFT may not use (4 atoms): 8 s on 4 vCPUs (Intel Xeon).", "r²SCAN single point, 8 runs: from 7 s (4 atoms, 200 k-points, spin-polarised) to 41 s (8 atoms, 980 k-points, spin-polarised) on 4 vCPUs (AMD EPYC), summing to 2.9 min.", "r²SCAN single point, 4 runs (spin-polarised): from 10 s (8 atoms, 512 k-points, light settings) to 21 s (16 atoms, 500 k-points) on 16 vCPUs (AMD EPYC), summing to 54 s.", "r²SCAN relaxation (4 atoms, 864 k-points, spin-polarised, 6 steps): 17 s on 4 vCPUs (AMD EPYC).", "r²SCAN relaxation, 4 runs (spin-polarised): from 18 s (8 atoms, 432 k-points, 7 steps) to 39 s (16 atoms, 500 k-points, 7 steps) on 16 vCPUs (AMD EPYC), summing to 1.7 min.", "r²SCAN single point, 5 runs (spin-polarised, light settings): from 29 s to 2.5 min (both of those: 4 atoms, 1,024 k-points) on 4 vCPUs (AMD EPYC), summing to 4.7 min.", "r²SCAN single point with band energies (4 atoms, 5,488 k-points, bands at 399 k-points, spin-polarised): 17 s on 16 vCPUs (AMD EPYC).", "Together these used 78 vCPU-minutes."]}}